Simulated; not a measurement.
{"formula": "Cu2MnIn", "space_group": "Fm-3m", "property": "relaxed structure and ground state", "method": {"name": "PBEsol", "program": "dft", "in_general": "The crystal is relaxed with density functional theory in a plane-wave PAW code, using PBEsol, a GGA functional, with spin. DFT starts from a learned potential's guess (PET-MAD or PET-OMat) where that lies near the starting structure, and from the starting structure too where the guess goes far. A few collinear magnetic orders are tried wherever a moment survives, and the relaxation keeps the starting symmetry unless such an order lowers it. All this is at 0 K, for perfectly ordered crystals, without zero-point energy, spin–orbit coupling, a Hubbard U or long-range dispersion forces."}, "structure": {"cell": {"a": 6.089}, "sites": [["Cu", "8c", 0.25, 0.25, 0.25], ["Mn", "4a", 0, 0, 0], ["In", "4b", 0.5, 0.5, 0.5]], "relaxed_in": "PBEsol", "starting_structure": "a measured one from the Crystallography Open Database", "before_relaxation": {"space_group": "Fm-3m", "cell": {"a": 6.187}, "sites": [["Cu", "8c", 0.25, 0.25, 0.25], ["Mn", "4a", 0, 0, 0], ["In", "4b", 0.5, 0.5, 0.5]]}}, "values": {"volume_Å3_per_atom": 14.11, "density_g_per_cm3": 8.74, "formation_energy_eV_per_atom": 0.118, "band_gap_eV": 0.0, "magnetic_order": "ferromagnetic", "net_spin_moment_μB_per_formula_unit": 3.65, "largest_atomic_spin_moment_μB": 3.51}, "measured": ["Measured at an unlisted temperature: a = 6.187 Å (Physica Status Solidi, Sectio A: Applied Research 3, 959, 1970; COD 1524976). The relaxed volume is 4.7% smaller."], "notes_on_the_results": {"notes": ["Relaxed Cu₂MnIn: space group Fm-3m, 4 atoms in the primitive cell, 14.11 Å³ per atom, 8.74 g/cm³", "Neighbours: Cu has 4 Mn at 2.64 Å, 4 In at 2.64 Å and 6 Cu at 3.04 Å. Mn has 8 Cu at 2.64 Å and 6 In at 3.04 Å. In has 8 Cu at 2.64 Å and 6 Mn at 3.04 Å.", "Formation energy: 0.118 eV per atom, from fcc Cu (space group Fm-3m), α-Mn (space group I-43m, taken as ferrimagnetic, unlike the real metal) and tetragonal In (space group I4/mmm).", "Magnetism: ferromagnetic, with a net moment of 3.65 μB per formula unit (μ₀M = 0.754 T). The moments within atomic spheres, whose radii are about 0.4 of each atom's shortest bond and so grow with it, are Cu 0.04, Mn 3.51, In −0.03 μB.", "This is the lowest state found from five collinear starts. On the structure relaxed from parallel spins, rougher runs with fewer k-points give the states these energies in meV per Mn, by the share of Mn–Mn pairs that are opposed: parallel, 0; 1/3 at 4.30 Å and 1/3 at 6.09 Å, +44; 2/3 at 4.30 Å and none at 6.09 Å, +89; half at 4.30 Å and all at 6.09 Å, +163. With each relaxed and with the full k-points, the best other state of short period lies 80 meV per Mn higher. An order that turns over less often, as with two layers up and two down, or unevenly, as with one spin in four, lies closer to parallel spins, at +44 meV per Mn in the rougher runs, but isn't counted as the best other state. The list leaves out further states, from +168 up.", "Band gap (PBEsol): none, so it is a metal. The density of states at the Fermi level, averaged over about 0.1 eV, is 0.34 per eV per atom. Its spin polarisation is 5%, in favour of the minority spin."]}, "run_times": {"this_calculation": ["PBEsol single point, 7 runs (spin-polarised): from 4 s (4 atoms, 6×6×6 k-mesh) to 14 s (8 atoms, 768 k-points) on 4 vCPUs (AMD EPYC), summing to 59 s.", "PBEsol relaxation, 3 runs (spin-polarised, 5 steps): from 8 s (4 atoms, 9×9×9 k-mesh) to 16 s (4 atoms, 16×16×16 k-mesh) on 4 vCPUs (AMD EPYC), summing to 38 s.", "PBEsol relaxation (8 atoms, 768 k-points, spin-polarised, 4 steps): 8 s on 16 vCPUs (AMD EPYC).", "PBEsol single point with band energies (4 atoms, 16×16×16 k-mesh, bands at 132 k-points, spin-polarised): 8 s on 4 vCPUs (AMD EPYC).", "Together these used 9.1 vCPU-minutes."]}}